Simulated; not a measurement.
{"material": "amorphous B₅₈Si₃₅Al₇ oxide", "family": "silicate glasses and oxynitrides", "design": {"base": "B", "second": "Si", "second_percent": 35, "third": "Al", "third_percent": 7, "fourth": null, "fourth_percent": 0, "nitrogen": 0}, "nominal_atomic_percent": {"Al": 2.62, "B": 21.68, "O": 62.62, "Si": 13.08}, "method": "One cell of this glass, which learned potentials quenched from the melt and DFT then relaxed. One cell's values scatter about the glass's. Springs kept the hot anions from pairing. So fast a quench leaves more disorder than a real glass has, and the composition may really crystallise or unmix. VASP then calculated the cells in r²SCAN+rVV10 at one k-point, without spin. A cell counts as relaxed if no force is over 0.15 eV/Å. A learned potential proposes how the ions follow a strain or a field, and directions in which it slides are pinned. That can leave one cell's modulus a fifth too high. The moduli are Voigt's averages, an upper bound. Neighbours are counted within 1.32 times the cation's usual distance to its three nearest anions, and their means are over the cations. The mean bond length averages each kind of bond's median. The formation energy is from the elements' crystals and molecules, whose runs had their own cutoff and k-meshes, with no correction. The electrons' responses are plain r²SCAN's. The spectrum is of independent electrons on a finer mesh, with the empty bands raised by HSE06's shift. Tauc's line is fitted where α is 30,000 to 200,000 per cm, and no gap is given where it ends well below the cells' lowest transitions. The index is at 633 nm, from ε∞ in a finite field, with that spectrum's dispersion.", "check_against_measurements": {"summary": "Against measurements on dense films and bulk glasses of oxides and oxynitrides, this method's mean error, and its root-mean-square error in a change, were: density 1% low and 5% (45 cases); Young's modulus 18% low and 21% (29 cases); index 1% high and 3% (34 cases); dielectric constant κ 3% low and 37% (76 cases); Tauc gap 13% low and 23% (31 cases, and 1 with no value). Over amorphous materials of all sorts, they were 1% high and 2% for 50 bond lengths, and 1% high and 13% for 53 coordination numbers. No formation energy or thermal conductivity was compared.", "properties": {"density": {"bar": "met", "least_change_taken_as_resolved": "12%"}, "Young's modulus": {"bar": "missed, with an error in a change of 21% (23% among films), against a bar of 11% and 64% for predicting no change", "least_change_taken_as_resolved": "26%"}, "refractive index": {"bar": "missed, with an error in a change of 4.1% among films, against a bar of 3.5% and 19% for predicting no change", "least_change_taken_as_resolved": "7%"}, "dielectric constant κ": {"bar": "missed, with an error in a change of 37% (45% among films), against a bar of 15% and 90% for predicting no change", "least_change_taken_as_resolved": "57%"}, "Tauc gap": {"bar": "missed, with an error in a change of 23%, against a bar of 9% and 39% for predicting no change", "least_change_taken_as_resolved": "26%"}, "mean bond length": {"bar": "missed, with an error in a change of 2.7% among films, against a bar of 2% and 22% for predicting no change", "least_change_taken_as_resolved": "4%"}, "mean coordination number": {"bar": "missed, with an error in a change of 13% (15% among films), against a bar of 10% and 69% for predicting no change", "least_change_taken_as_resolved": "17%"}}}, "atoms_in_the_cell": {"Al": 2, "B": 22, "O": 62, "Si": 13}, "density_g_per_cm3": 2.074, "youngs_modulus_gpa": 36.605, "mean_coordination": 3.405, "mean_bond_length_angstrom": 1.493, "formation_energy_ev_per_atom": -2.724, "static_dielectric_constant": 4.248, "refractive_index": 1.474, "tauc_gap_ev": 7.967, "bulk_modulus_gpa": 15.331, "shear_modulus_gpa": 16.608, "electronic_dielectric_constant": 2.148, "hse06_gap_between_levels_at_gamma_ev": 7.006, "failures": [], "structure_from_the_learned_potential": {"cubic_cell_side_angstrom": 10.978, "positions_angstrom": {"Al": [[4.353, 1.679, 7.364], [2.353, 0.347, 1.092]], "B": [[3.164, 4.243, 5.093], [4.292, 8.702, 2.345], [3.975, 9.688, 4.601], [1.485, 2.594, 10.451], [9.314, 10.576, 9.174], [1.864, 8.766, 5.363], [9.099, 8.449, 8.402], [10.371, 4.965, 3.143], [0.278, 1.464, 2.657], [3.765, 6.585, 8.293], [5.761, 0.001, 9.265], [2.08, 9.632, 9.628], [5.156, 7.026, 10.228], [10.261, 2.618, 0.613], [2.768, 3.289, 1.412], [2.717, 6.601, 6.059], [0.171, 10.433, 5.861], [5.367, 5.154, 4.433], [5.222, 1.017, 4.723], [1.201, 5.512, 1.504], [1.94, 10.93, 7.535], [7.627, 10.196, 10.826]], "O": [[1.96, 4.367, 1.44], [6.346, 10.474, 10.374], [4.049, 8.69, 3.67], [4.519, 3.645, 10.218], [5.239, 1.637, 5.906], [8.669, 10.941, 10.332], [0.191, 2.274, 10.607], [3.112, 5.514, 8.845], [9.851, 10.777, 5.593], [1.767, 9.809, 8.317], [9.502, 7.202, 8.067], [0.385, 1.75, 4.0], [0.2, 4.37, 4.054], [7.829, 9.207, 0.747], [10.916, 5.504, 2.006], [6.107, 8.532, 6.17], [4.155, 6.754, 0.15], [7.819, 8.905, 8.125], [8.377, 5.211, 9.306], [2.984, 0.755, 7.683], [4.892, 10.667, 4.603], [2.172, 10.655, 10.505], [5.267, 1.311, 9.214], [5.58, 10.279, 8.114], [2.293, 8.316, 10.017], [7.107, 3.003, 9.739], [9.282, 0.432, 8.118], [4.068, 3.344, 7.694], [6.399, 5.056, 3.53], [8.728, 2.18, 6.279], [9.036, 5.114, 3.372], [2.92, 9.649, 5.468], [0.962, 0.457, 2.103], [0.173, 3.1, 6.355], [5.58, 1.666, 3.546], [9.198, 3.389, 0.224], [7.627, 6.904, 2.025], [2.363, 2.228, 0.54], [3.843, 3.08, 2.158], [1.992, 3.266, 9.414], [5.319, 6.191, 5.332], [1.641, 6.667, 0.968], [3.189, 8.742, 1.503], [3.901, 0.445, 1.857], [3.348, 7.153, 7.143], [7.719, 7.01, 4.677], [0.935, 0.257, 6.639], [4.889, 7.101, 8.894], [7.408, 10.842, 6.363], [9.571, 3.053, 8.59], [9.901, 9.321, 9.071], [6.413, 7.291, 10.673], [2.383, 3.135, 4.895], [4.368, 4.251, 4.451], [2.671, 5.262, 5.84], [7.152, 6.328, 7.198], [2.02, 7.417, 5.229], [0.594, 9.237, 5.359], [10.402, 2.304, 1.925], [5.814, 1.991, 0.855], [9.22, 4.841, 6.79], [5.555, 8.56, 1.877]], "Si": [[8.84, 0.59, 6.56], [8.59, 3.657, 9.723], [0.764, 3.078, 4.846], [6.599, 7.027, 5.853], [8.563, 5.894, 7.84], [9.684, 3.297, 6.99], [5.697, 2.539, 10.328], [4.811, 1.737, 2.138], [7.716, 6.02, 3.378], [6.834, 7.965, 1.116], [3.429, 3.95, 9.009], [6.732, 9.618, 7.164], [2.799, 7.615, 0.392]]}}, "structure_relaxed_by_dft": {"cubic_cell_side_angstrom": 10.969, "positions_angstrom": {"Al": [[4.367, 1.697, 7.374], [2.358, 0.329, 1.084]], "B": [[3.166, 4.219, 5.1], [4.305, 8.707, 2.344], [3.979, 9.685, 4.613], [1.471, 2.569, 10.432], [9.314, 10.593, 9.161], [1.855, 8.76, 5.346], [9.101, 8.456, 8.396], [10.369, 4.945, 3.154], [0.277, 1.441, 2.655], [3.754, 6.583, 8.295], [5.751, 0.011, 9.266], [2.09, 9.616, 9.609], [5.163, 7.016, 10.229], [10.244, 2.604, 0.615], [2.755, 3.273, 1.394], [2.708, 6.59, 6.051], [0.17, 10.445, 5.835], [5.362, 5.137, 4.419], [5.234, 1.026, 4.739], [1.2, 5.5, 1.494], [1.958, 10.923, 7.515], [7.622, 10.209, 10.826]], "O": [[1.959, 4.358, 1.396], [6.339, 10.495, 10.381], [4.056, 8.697, 3.672], [4.491, 3.651, 10.211], [5.272, 1.643, 5.928], [8.659, 10.958, 10.314], [0.176, 2.253, 10.59], [3.088, 5.52, 8.856], [9.846, 10.807, 5.568], [1.792, 9.791, 8.291], [9.499, 7.21, 8.043], [0.385, 1.731, 4.001], [0.214, 4.348, 4.06], [7.83, 9.214, 0.748], [10.912, 5.479, 2.013], [6.088, 8.517, 6.175], [4.16, 6.749, 0.164], [7.815, 8.909, 8.13], [8.385, 5.227, 9.304], [3.004, 0.758, 7.666], [4.891, 10.669, 4.627], [2.17, 10.643, 10.485], [5.259, 1.329, 9.2], [5.579, 10.272, 8.12], [2.31, 8.301, 10.006], [7.083, 3.033, 9.733], [9.274, 0.443, 8.092], [4.05, 3.359, 7.679], [6.391, 5.05, 3.511], [8.685, 2.195, 6.265], [9.034, 5.093, 3.39], [2.915, 9.637, 5.471], [0.975, 0.441, 2.099], [0.156, 3.069, 6.359], [5.578, 1.667, 3.548], [9.187, 3.387, 0.228], [7.64, 6.895, 2.027], [2.356, 2.206, 0.528], [3.823, 3.065, 2.155], [1.973, 3.261, 9.402], [5.309, 6.17, 5.328], [1.647, 6.667, 0.985], [3.204, 8.748, 1.495], [3.908, 0.434, 1.85], [3.339, 7.141, 7.138], [7.705, 6.996, 4.679], [0.941, 0.257, 6.63], [4.888, 7.088, 8.894], [7.4, 10.817, 6.35], [9.539, 3.048, 8.584], [9.902, 9.333, 9.06], [6.422, 7.283, 10.674], [2.383, 3.106, 4.926], [4.364, 4.229, 4.443], [2.673, 5.253, 5.825], [7.14, 6.322, 7.199], [2.006, 7.408, 5.224], [0.586, 9.248, 5.318], [10.391, 2.284, 1.926], [5.807, 2.001, 0.856], [9.215, 4.844, 6.784], [5.572, 8.559, 1.887]], "Si": [[8.817, 0.602, 6.539], [8.574, 3.668, 9.722], [0.763, 3.051, 4.856], [6.58, 7.013, 5.852], [8.56, 5.9, 7.832], [9.659, 3.295, 6.985], [5.679, 2.556, 10.322], [4.807, 1.734, 2.141], [7.718, 6.006, 3.377], [6.851, 7.964, 1.123], [3.403, 3.956, 8.996], [6.72, 9.604, 7.165], [2.802, 7.608, 0.4]]}}, "run_times": ["melt and quench on the learned potential PET-MAD-S 1.6 (with VASP's single points, to correct its pressure), 6 runs (99 atoms): 4,042 to 4,708 s each on 4 vCPUs (AMD EPYC).", "r²SCAN+rVV10 relaxation in VASP, 6 runs (99 atoms): 222 to 1,326 s each on 16 vCPUs (AMD EPYC, Intel Xeon).", "r²SCAN response to a field in VASP, 4 runs (99 atoms): 1,326 to 1,464 s each on 16 vCPUs (AMD EPYC).", "r²SCAN+rVV10 force constants in VASP, 4 runs (99 atoms): 348 to 759 s each on 16 vCPUs (AMD EPYC, Intel Xeon).", "r²SCAN+rVV10 elastic constants in VASP, 6 runs (99 atoms): 585 to 1,079 s each on 16 vCPUs (AMD EPYC, Intel Xeon).", "HSE06 levels in VASP, 4 runs (99 atoms): 91 to 177 s each on 16 vCPUs (AMD EPYC, Intel Xeon).", "r²SCAN optical spectrum in VASP, 4 runs (99 atoms): 394 to 546 s each on 16 vCPUs (AMD EPYC).", "r²SCAN response to a field in VASP (again, by damped steps, as the Born charges had missed their sum rule) (99 atoms): 2,325 s on 16 vCPUs (AMD EPYC)."]}